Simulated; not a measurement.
{"formula": "Pm3TmS6", "space_group": "R-3", "property": "refractive index and optical absorption", "method": {"name": "r²SCAN+rVV10 by independent particles, moved to HSE06's gap, without excitons, local fields, phonons or spin–orbit coupling", "program": "our DFT code", "known_error": "We have no test with 4f electrons held in the core, and in our tests on 54 other crystals with direct gaps over 1.2 eV, it missed the refractive index measured below the gap by 3% on average."}, "notes": ["The 4f electrons of Pm and Tm are held in the core, so every transition from or to them is missing, and the real crystal can absorb light below these onsets.", "The onsets share the error of HSE06's gap. In our tests on six semiconductors with 4f electrons in the core, HSE06's gap was narrower than the measured one, mostly an edge of absorption, by 0.35 eV on average and by up to 0.6.", "The remaining notes are on the crystal's structure and ground state.", "Pm and Tm are calculated as trivalent, with their 4f electrons held in the core, so those moments and levels are left out. Their PAW files are pslibrary's, regenerated with an added f projector that was set by agreement with VASP.", "Tm's empty 4f level may really lie below the conduction band, and narrow the gap.", "The gap in r²SCAN+rVV10 is usually too narrow, unless a real 4f level lies inside it."], "structure": {"cell": {"a": 11.634, "c": 13.691}, "sites": [["Pm", "18f", 0.0492, 0.2705, 0.2015], ["Tm", "3a", 0, 0, 0], ["Tm", "3b", 0, 0, 0.5], ["S", "18f", 0.0212, 0.2074, 0.3988], ["S", "18f", 0.0313, 0.1916, 0.8801]], "relaxed_in": "r²SCAN+rVV10", "starting_structure": "a calculated one from the Alexandria database"}, "values": {"refractive_index_at_long_wavelengths": 2.34, "electronic_permittivity": 5.49, "refractive_index_at_589_nm": 2.47, "refractive_index_at_589_nm_by_polarisation": {"across c": 2.48, "along c": 2.44}, "birefringence_at_long_wavelengths": 0.035, "birefringence_at_589_nm": 0.037, "abbe_number": 15, "onset_of_direct_absorption_at_1_per_μm_eV": 3.62, "onset_above_band_gap_eV": 0.07, "onset_of_direct_absorption_at_10_per_μm_eV": 3.87, "direct_absorption_at_589_nm_per_μm": 0, "efficiency_of_an_ideal_solar_cell_0.5_μm_thick_by_direct_absorption_percent": 0.7}, "ground_state": {"method": "r²SCAN+rVV10", "program": "our DFT code", "energy_above_hull_meV_per_atom": 55, "magnetic_order_without_4f_moments": "none"}, "notes_on_the_results": {"notes": ["Every transition is moved up by 0.60 eV, which makes the least direct gap 3.61 eV, as in HSE06. The band gap in HSE06 is 3.55 eV, and without phonons nothing is absorbed between the two.", "The transition across r²SCAN+rVV10's least direct gap, at Γ, is weak: its Kane energy 2|p|²/m is 0.24 eV, as a mean over polarisations (0.25 across c and 0.23 along c). Several states lie at each end, and the Kane energy is summed over those at one end. The first transition at that point whose mean Kane energy is 1 eV or more lies 0.47 eV higher.", "The polarisations' onsets lie close together: their spread, from where one reaches 1 per μm to where all do, is 0.02 eV.", "Up to 11 eV, the mean ε₂, smoothed by 0.1 eV, has peaks of 8.1 at 5.9 eV and 7.6 at 7.5 eV."]}, "run_times": {"this_property": ["Our DFT code, HSE06 single point with band energies (20 atoms, 3×3×3 k-mesh, bands at 4 k-points): 4.4 min on 16 vCPUs (Intel Xeon).", "Our DFT code, r²SCAN+rVV10 single point with independent-particle optics (20 atoms, 32 k-points, 216 bands, k·p interpolation between the k-points): 1.8 min on 4 vCPUs (Intel Xeon).", "Our DFT code, r²SCAN+rVV10 single point with independent-particle optics (20 atoms, 32 k-points, 1 k-point for the optics, 82 empty bands): 52 s on 4 vCPUs (Intel Xeon).", "Together these used 81 vCPU-minutes."]}}